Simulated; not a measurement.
{"title": "Co-reactant's ligand exchange, on hydroxylated monoclinic ZrO₂(-111), with 4.5 bridging OH per nm²: first Hf(NMe₂)₄ binds at O–H and loses NMe₂ as HNMe₂; and in this step H₂O replaces the grafted group's NMe₂ with OH, releasing HNMe₂", "sort": "co-reactant's ligand exchange", "process": "Steps of this sort occur in a co-reactant's half-cycle of atomic layer deposition. These molecules and this surface are one of many combinations that were calculated for comparison, and need not be a working process.", "equation": "O–Hf(NMe₂)₃* + H₂O → O–Hf(NMe₂)₂(OH)* + HNMe₂", "notation": "A star marks what is bound to the surface. The atoms before a grafted atom count the surface's hydrogens that its ligands have taken, and it may be bonded to more. NMe₂ is dimethylamido.", "surface": "hydroxylated monoclinic ZrO₂(-111), with 4.5 bridging OH per nm², carrying the product of O–H* + Hf(NMe₂)₄ → O–Hf(NMe₂)₃* + HNMe₂. Its Hf atom is bonded to two O of the face's own", "molecules": ["Hf(NMe₂)₄, tetrakis(dimethylamido)hafnium (TDMAH)", "H₂O, water", "HNMe₂, dimethylamine"], "series": [{"series": "on several surfaces: first Hf(NMe₂)₄ binds at X–H and loses NMe₂ as HNMe₂; and in this step H₂O replaces the grafted group's NMe₂ with OH, releasing HNMe₂", "what_changes": "the surface", "here": "hydroxylated monoclinic ZrO₂(-111), with 4.5 bridging OH per nm²"}, {"series": "on hydroxylated monoclinic ZrO₂(-111), with 4.5 bridging OH per nm²: first M(NMe₂)₄ binds at O–H and loses NMe₂ as HNMe₂; and in this step H₂O replaces the grafted group's NMe₂ with OH, releasing HNMe₂", "what_changes": "the central atom M", "here": "Hf"}, {"series": "on hydroxylated monoclinic ZrO₂(-111), with 4.5 bridging OH per nm²: first HfL₄ binds at O–H and loses L as HL; and in this step H₂O replaces the grafted group's L with OH, releasing HL", "what_changes": "the ligand L", "here": "NMe₂"}, {"series": "on hydroxylated monoclinic ZrO₂(-111), with 4.5 bridging OH per nm²: first a precursor of Hf binds at O–H and loses NMe₂ as HNMe₂; and in this step H₂O replaces the grafted group's NMe₂ with OH, releasing HNMe₂", "what_changes": "the rest of the precursor", "here": "Hf(NMe₂)₄"}], "method": {"slab": "The slab was cut from the bulk crystal, with 3 trilayers, of which the lowest is held. Water was split on it, at places that were sought with the learned potential PET-MAD and ranked in r²SCAN+rVV10. Its back has the same ending, which is held too. The cell has r²SCAN+rVV10's own lattice constants. Every OH bridges two Zr, whereas half of those on the like face of HfO₂ are terminal, so the two differ in their sites as well as their cation. For this record DFT relaxed all but the 45 held atoms of the slab's 153 (HfZr₃₆C₆H₂₉N₃O₇₈), in a periodic cell of 11.97 by 12.18 Å at 114° (1.33 nm²) that is 30 Å high.", "dft": "Plane-wave PAW DFT in our DFT code, with a cutoff of 540 eV (around which the plane waves fade out), the Γ point alone, Gaussian smearing of 0.01 eV and a dipole correction. Each gas is one molecule in a box, at the same cutoff. Structures were converged on r²SCAN+rVV10's own forces, to 0.03 eV/Å unless a doubt says otherwise, by our optimiser, in which a learned potential only chooses the next point. Each energy is then a single point with a search for lower electronic states, magnetic ones included. The values in HSE06-D3(BJ), rev-vdW-DF2, RPBE and ωB97M-V are such single points on r²SCAN+rVV10's structures, and not those methods' own minima or saddles. RPBE has no dispersion term, so can put a state that dispersion binds, as it does a large adsorbed molecule, far too high.", "search": "Paths were searched with the potential PET-MAD (PET-MAD-S 1.6, learned from r²SCAN without spin), with D3(BJ) added. From 6 choices of reacting atoms it relaxed 192 poses with the bonds half made, tried to climb from 32 of them to saddles, and drove the bonds from 20 other starts, and found 33 paths, repeats included. The choices were of these sorts: at the grafted Hf, with the molecule's hydrogen going straight to the NMe₂; at the grafted Hf, with the molecule's proton passed on by an OH bonded to two Zr. A second learned potential made 145 further searches for saddles and relaxed 200 poses of the adsorbed gas. 4 of the lowest paths were then tried in DFT. The record gives one that runs downhill from the gas if there is one, and otherwise the lowest, preferring those without side reactions. Each saddle has a negative curvature in DFT, and was followed down on both sides. A lower path, or another reaction altogether, may exist. Any barrier between the gas and the path's start wasn't searched for in DFT.", "zero_point_terms": "They are harmonic, from the vibrations of 12 atoms at and around the reacting bonds, with all the others held. Each is for r²SCAN+rVV10's own states, and needn't suit a method whose value is between others. None is given for a value whose free molecule isn't wholly among those atoms.", "warnings": "The optimiser's points go through the program's interface for dynamics, which can warn of a trajectory's energy whenever the search jumps to an unrelated structure. A real change of electronic state at a given structure shows against its single point, and is then listed as a doubt."}, "known_errors": ["This sort of step missed our check against measurements. Against 4 measured apparent activation energies, of silanes with silica's OH and of water with Al–CH₃, with zero-point terms added, r²SCAN+rVV10 was off by 0.27 eV on average (31% of their mean size), and too low in 2. On the same structures the error was 0.26 eV (30%) in HSE06-D3(BJ), 0.28 eV (33%) in rev-vdW-DF2, 0.48 eV (56%) in RPBE. Of 5 differences over 0.3 eV between those cases, r²SCAN+rVV10 had the right sign in 3, and was off by 0.45 eV (55%) on average. One reference was measured in supercritical CO₂, and one is our slope through two measured rates. No barrier of a metal precursor, or on a nitride, was checked. As a rough test of energies, one molecule's ligand exchanges in r²SCAN+rVV10 released this share of a whole cycle's measured heat, which includes the film's condensation: 72% for Al₂O₃.", "In 97 random steps of this kind, searched with one potential, a second search with twice the tries found a path more than 0.1 eV lower, or one with no barrier, in 16, where barriers averaged 0.9 eV. Three slower ones hadn't ended, and neither search can find a mechanism that wasn't among its routes.", "On our structures, mostly of non-metals, VASP's single points repeated 133 of r²SCAN+rVV10's barriers to 0.008 eV on average (1% of their mean size), and 159 reaction energies to 0.012 eV (1%). A finer k-mesh moved such values by under 0.01 eV on average (under 1%), and by 0.17 eV at most.", "Energies are electronic ones, extrapolated to no smearing, with no zero-point, thermal or entropy terms and no spin–orbit coupling. They hold for this slab and coverage, and the slab's size wasn't varied for this case."], "doubts": ["Some of these results are doubtful; see the notes after them."], "reacting_bonds": {"site_and_mechanism": "at the grafted Hf, with the molecule's hydrogen going straight to the NMe₂", "bonds_to_form": ["H155–N128", "Hf126–O154"], "bonds_to_break": ["O154–H155"], "bonds_free_to_break_or_stay": ["Hf126–N128"]}, "outcome": "One saddle was found on the path.", "values": [{"quantity": "barrier", "definition": "The energy of the saddle less that of the path's start.", "eV": {"r²SCAN+rVV10": 1.29, "HSE06-D3(BJ)": 1.33, "rev-vdW-DF2": 1.23, "RPBE": 1.14, "ωB97M-V": 1.39}, "agreement": "The slab's 4 methods with dispersion span 0.16 eV, or 12% of r²SCAN+rVV10's value.", "zero_point_term_to_add_eV": {"r²SCAN+rVV10": -0.1}}, {"quantity": "saddle's energy from the gas", "definition": "The energy of the saddle less that of the reactants apart. It's negative where the saddle lies below the gas's level.", "eV": {"r²SCAN+rVV10": 0.03, "HSE06-D3(BJ)": 0.15, "rev-vdW-DF2": 0.12, "RPBE": 0.59, "ωB97M-V": 0.13}, "agreement": "The slab's 4 methods with dispersion agree on the sign, and span 0.12 eV.", "zero_point_term_to_add_eV": {"r²SCAN+rVV10": 0.02}}, {"quantity": "reverse barrier", "definition": "The energy of the saddle less that of the path's end.", "eV": {"r²SCAN+rVV10": 1.01, "HSE06-D3(BJ)": 0.97, "rev-vdW-DF2": 0.93, "RPBE": 0.85, "ωB97M-V": 1.14}, "agreement": "The slab's 4 methods with dispersion span 0.21 eV, or 21% of r²SCAN+rVV10's value.", "zero_point_term_to_add_eV": {"r²SCAN+rVV10": -0.13}}, {"quantity": "adsorption energy", "definition": "The energy of the path's start less that of the reactants apart. It's negative where the gas binds, before it reacts. Only places near the reacting sites were searched.", "eV": {"r²SCAN+rVV10": -1.25, "HSE06-D3(BJ)": -1.19, "rev-vdW-DF2": -1.11, "RPBE": -0.55, "ωB97M-V": -1.26}, "agreement": "The slab's 4 methods with dispersion agree on the sign, and span 0.15 eV, or 12% of r²SCAN+rVV10's value. RPBE, without dispersion, has the same sign as r²SCAN+rVV10.", "zero_point_term_to_add_eV": {"r²SCAN+rVV10": 0.12}}, {"quantity": "reaction energy", "definition": "The energy of the products apart less that of the reactants apart. It's negative where the step releases energy. The surface after was relaxed from this path's end, and may not be in its lowest form.", "eV": {"r²SCAN+rVV10": -0.72, "HSE06-D3(BJ)": -0.64, "rev-vdW-DF2": -0.67, "RPBE": -0.91, "ωB97M-V": -0.7}, "agreement": "The slab's 4 methods with dispersion agree on the sign, and span 0.08 eV, or 11% of r²SCAN+rVV10's value. RPBE, without dispersion, has the same sign as r²SCAN+rVV10."}, {"quantity": "reaction energy to the lowest product found", "definition": "The same equation's energy, to the lowest product of a separate search over sites and conformers, which a learned potential proposed and DFT relaxed. No path to that product was calculated. This case's series take this value. Its route or site, before it relaxed: at the grafted Hf, with the molecule's hydrogen going straight to the NMe₂. In it Zr103 is bonded to O82, O111, O114, O86, O107, O154 and O117; Hf126 is bonded to O119, N128, O154, N146 and O107; O154 is bonded to H156, Hf126 and Zr103.", "eV": {"r²SCAN+rVV10": -0.84, "HSE06-D3(BJ)": -0.76, "rev-vdW-DF2": -0.81, "RPBE": -1.42, "ωB97M-V": -0.8}, "agreement": "The slab's 4 methods with dispersion agree on the sign, and span 0.08 eV, or 10% of r²SCAN+rVV10's value. RPBE, without dispersion, has the same sign as r²SCAN+rVV10."}, {"quantity": "reaction energy before anything leaves", "definition": "The energy of the path's end less that of the reactants apart.", "eV": {"r²SCAN+rVV10": -0.98, "HSE06-D3(BJ)": -0.82, "rev-vdW-DF2": -0.81, "RPBE": -0.26, "ωB97M-V": -1.01}, "agreement": "The slab's 4 methods with dispersion agree on the sign, and span 0.20 eV, or 20% of r²SCAN+rVV10's value. RPBE, without dispersion, has the same sign as r²SCAN+rVV10.", "zero_point_term_to_add_eV": {"r²SCAN+rVV10": 0.14}}, {"quantity": "desorption energy of what leaves", "definition": "The energy of the products apart less that of the path's end. It includes the surface's relaxation afterwards, and no barrier to it was searched for.", "eV": {"r²SCAN+rVV10": 0.26, "HSE06-D3(BJ)": 0.18, "rev-vdW-DF2": 0.13, "RPBE": -0.66, "ωB97M-V": 0.3}, "agreement": "The slab's 4 methods with dispersion agree on the sign, and span 0.17 eV, or 65% of r²SCAN+rVV10's value. RPBE, without dispersion, has the opposite sign to r²SCAN+rVV10."}], "rate_constants": {"about": "log₁₀ of rates in s⁻¹ over one saddle at one site, by harmonic transition-state theory. Each takes its method's energies, and r²SCAN+rVV10's quantum vibrations of the atoms that the zero-point terms cover, with those under 50 cm⁻¹ raised to that. The spread is that of the methods with dispersion. It isn't the whole error, since tunnelling, other paths, anharmonic motion and the other atoms' entropy are left out. None is given where a barrier is too low for the theory, or from a molecule that the method binds by under 3kT. They haven't been checked against measurements, and aren't rates of growth or etching.", "tables": [{"of": "From the gas over the saddle. It's for a free site and an ideal gas at 1 Torr, and holds while adsorbed molecules mostly desorb again. None is given where they would mostly fill the site.", "rates": [{"celsius": 200, "log10_per_second": {"r²SCAN+rVV10": null, "HSE06-D3(BJ)": null, "rev-vdW-DF2": 0.6, "RPBE": -4.4, "ωB97M-V": null}}, {"celsius": 300, "log10_per_second": {"r²SCAN+rVV10": 1.6, "HSE06-D3(BJ)": 0.6, "rev-vdW-DF2": 0.8, "RPBE": -3.3, "ωB97M-V": 0.7}, "spread_in_decades": 1.0}, {"celsius": 400, "log10_per_second": {"r²SCAN+rVV10": 1.7, "HSE06-D3(BJ)": 0.8, "rev-vdW-DF2": 1.0, "RPBE": -2.5, "ωB97M-V": 0.9}, "spread_in_decades": 0.9}]}, {"of": "From the path's start over the saddle. The molecule can desorb instead, so this doesn't rank gases by how readily they react.", "rates": [{"celsius": 100, "log10_per_second": {"r²SCAN+rVV10": -3.3, "HSE06-D3(BJ)": -3.9, "rev-vdW-DF2": -2.6, "RPBE": -1.4, "ωB97M-V": -4.8}, "spread_in_decades": 2.2}, {"celsius": 200, "log10_per_second": {"r²SCAN+rVV10": 0.1, "HSE06-D3(BJ)": -0.4, "rev-vdW-DF2": 0.7, "RPBE": 1.6, "ωB97M-V": -1.1}, "spread_in_decades": 1.8}, {"celsius": 300, "log10_per_second": {"r²SCAN+rVV10": 2.3, "HSE06-D3(BJ)": 1.9, "rev-vdW-DF2": 2.8, "RPBE": 3.6, "ωB97M-V": 1.4}, "spread_in_decades": 1.4}, {"celsius": 400, "log10_per_second": {"r²SCAN+rVV10": 3.9, "HSE06-D3(BJ)": 3.5, "rev-vdW-DF2": 4.3, "RPBE": 5.0, "ωB97M-V": 3.1}, "spread_in_decades": 1.2}]}, {"of": "Backwards from the path's end over the saddle. The molecule can desorb instead, so this doesn't rank gases by how readily they react.", "rates": [{"celsius": 100, "log10_per_second": {"r²SCAN+rVV10": 0.7, "HSE06-D3(BJ)": 1.2, "rev-vdW-DF2": null, "RPBE": null, "ωB97M-V": -1.1}}, {"celsius": 200, "log10_per_second": {"r²SCAN+rVV10": 3.3, "HSE06-D3(BJ)": 3.7, "rev-vdW-DF2": null, "RPBE": null, "ωB97M-V": 1.9}}, {"celsius": 300, "log10_per_second": {"r²SCAN+rVV10": 4.9, "HSE06-D3(BJ)": null, "rev-vdW-DF2": null, "RPBE": null, "ωB97M-V": 3.8}}, {"celsius": 400, "log10_per_second": {"r²SCAN+rVV10": 6.1, "HSE06-D3(BJ)": null, "rev-vdW-DF2": null, "RPBE": null, "ωB97M-V": 5.1}}]}]}, "states": {"about": "All of these are r²SCAN+rVV10's, unless a key names another method. An atom's number is its place in the cell, and a bonded neighbour is any atom within about 1.3 times the sum of the covalent radii, which at a saddle can be a mere contact. Energies count from the surface before the step, with any arriving gas far away. An imaginary wavenumber is from DFT's curvature along a direction that the optimiser's model gave, so its size is a lower limit. Stiff vibrations are the harmonic ones above 1300 cm⁻¹, of the atoms around the reacting bonds alone. A slab's gap and edges are those of the whole thin slab at its k-points, surface states and underside included, so they aren't the material's own. Where a molecule has no bound empty level, its LUMO is a state of its box. The dipole is the whole cell's, and is positive where its positive end is on top.", "in_order": [{"state": "the surface before the step", "is": "a minimum", "lengths_Å": {"Hf126–N128": 2.07}, "bonded_neighbours_Å": {"Hf126": "O119 1.90, O107 2.18, N128 2.07, N146 2.16, N137 2.18, C147 2.87", "N128": "C129 1.45, C127 1.45, Hf126 2.07"}, "bader_charges_e": {"Hf126": 2.49, "N128": -1.26}, "gap_eV": {"r²SCAN+rVV10": 3.03, "HSE06-D3(BJ)": 4.03}, "band_edges_from_the_vacuum_eV": {"r²SCAN+rVV10": {"highest_filled": -4.92, "lowest_empty": -1.89}, "HSE06-D3(BJ)": {"highest_filled": -5.52, "lowest_empty": -1.49}}, "dipole_e_Å": 0.16}, {"state": "the arriving gas", "is": "a molecule of H₂O", "lengths_Å": {"O154–H155": 0.96}, "stiff_vibrations_per_cm": [1642, 3811, 3913], "bonded_neighbours_Å": {"O154": "H155 0.96, H156 0.96", "H155": "O154 0.96"}, "bader_charges_e": {"O154": -1.13, "H155": 0.57}, "homo_lumo_gap_eV": {"r²SCAN+rVV10": 7.22, "HSE06-D3(BJ)": 7.97}}, {"state": "the path's start", "is": "a minimum", "energy_eV": -1.25, "lengths_Å": {"H155–N128": 4.95, "Hf126–O154": 4.4, "O154–H155": 0.97, "Hf126–N128": 2.07}, "stiff_vibrations_per_cm": [1655, 3281, 3671], "bonded_neighbours_Å": {"Hf126": "O119 1.92, O107 2.17, N128 2.07, N137 2.17, N146 2.17, C147 2.86", "N128": "C129 1.45, C127 1.45, Hf126 2.07", "O154": "H155 0.97, H156 0.99, Zr101 2.36", "H155": "O154 0.97"}, "bader_charges_e": {"Hf126": 2.5, "N128": -1.26, "O154": -1.24, "H155": 0.61, "sum over the atoms from the gas": 0.01}, "gap_eV": {"r²SCAN+rVV10": 3.1, "HSE06-D3(BJ)": 4.1}, "dipole_e_Å": 0.22, "other_bonds_since_the_reactants": "Zr101–O154 formed"}, {"state": "the saddle", "is": "a saddle", "energy_eV": 0.03, "lengths_Å": {"H155–N128": 1.42, "Hf126–O154": 2.33, "O154–H155": 1.11, "Hf126–N128": 2.26}, "angles_deg": {"O154–H155–N128": 149, "Hf126–N128–H155": 73, "H155–O154–Hf126": 74, "N128–Hf126–O154": 64}, "imaginary_wavenumber_per_cm": 387, "stiff_vibrations_per_cm": [1587, 1820, 3824], "bonded_neighbours_Å": {"Hf126": "O119 1.91, O107 2.15, O154 2.33, N137 2.22, N146 2.23, N128 2.26, H155 2.28", "N128": "C129 1.45, C127 1.46, Hf126 2.26", "O154": "H156 0.96, H155 1.11, Hf126 2.33", "H155": "O154 1.11, Hf126 2.28"}, "bader_charges_e": {"Hf126": 2.56, "N128": -1.24, "O154": -1.23, "H155": 0.57}, "gap_eV": {"r²SCAN+rVV10": 3.17, "HSE06-D3(BJ)": 4.22}, "dipole_e_Å": 0.2}, {"state": "the path's end", "is": "a minimum", "energy_eV": -0.98, "lengths_Å": {"H155–N128": 1.02, "Hf126–O154": 2.0, "O154–H155": 2.57, "Hf126–N128": 2.62}, "stiff_vibrations_per_cm": [1428, 3472, 3868], "bonded_neighbours_Å": {"Hf126": "O119 1.98, O154 2.00, O107 2.18, N146 2.16, N137 2.20, N128 2.62", "N128": "H155 1.02, C129 1.47, C127 1.48, Hf126 2.62", "O154": "H156 0.96, Hf126 2.00", "H155": "N128 1.02"}, "bader_charges_e": {"Hf126": 2.59, "N128": -1.06, "O154": -1.25, "H155": 0.36}, "gap_eV": {"r²SCAN+rVV10": 3.81, "HSE06-D3(BJ)": 4.84}, "dipole_e_Å": 0.36}, {"state": "the surface after the step", "is": "a minimum", "lengths_Å": {"Hf126–O154": 1.95}, "stiff_vibrations_per_cm": [3967], "bonded_neighbours_Å": {"Hf126": "O119 1.91, O154 1.95, O107 2.14, N146 2.15, N137 2.18, C147 2.86", "O154": "H156 0.95, Hf126 1.95"}, "bader_charges_e": {"Hf126": 2.56, "O154": -1.28}, "gap_eV": {"r²SCAN+rVV10": 3.81, "HSE06-D3(BJ)": 4.86}, "band_edges_from_the_vacuum_eV": {"r²SCAN+rVV10": {"highest_filled": -5.61, "lowest_empty": -1.8}, "HSE06-D3(BJ)": {"highest_filled": -6.26, "lowest_empty": -1.4}}, "dipole_e_Å": 0.23}, {"state": "the leaving gas", "is": "a molecule of C₂H₇N", "lengths_Å": {"H155–N128": 1.01}, "stiff_vibrations_per_cm": [1478, 3516], "bonded_neighbours_Å": {"N128": "H155 1.01, C127 1.45, C129 1.45", "H155": "N128 1.01"}, "bader_charges_e": {"N128": -1.03, "H155": 0.34}, "homo_lumo_gap_eV": {"r²SCAN+rVV10": 5.15, "HSE06-D3(BJ)": 5.61}}]}, "structures": {"about": "Positions in Å of the reacting groups and the atoms that hold them, with the vacuum along +z. The slab is periodic in its plane, so two bonded atoms may be printed a cell apart. The minima and saddles are r²SCAN+rVV10's.", "the path's start": "Zr101 4.53 3.25 14.43; O107 9.80 1.68 15.10; O119 7.51 1.87 16.42; Hf126 9.25 1.66 17.20; C127 7.42 1.29 19.69; N128 8.78 1.50 19.20; C129 9.71 1.53 20.32; H130 7.33 0.33 20.22; H131 7.12 2.08 20.39; H132 6.71 1.29 18.86; H133 9.46 2.32 21.04; H134 10.73 1.71 19.98; H135 9.70 0.58 20.87; N137 10.22 3.59 17.21; N146 10.17 -0.30 16.99; C147 11.51 -0.06 17.53; O154 5.27 3.45 16.67; H155 5.63 4.35 16.67; H156 6.06 2.85 16.73", "the saddle": "Zr101 4.54 3.25 14.34; O107 9.81 1.71 15.21; O119 7.51 1.40 16.35; Hf126 9.17 1.64 17.26; C127 7.76 0.09 19.71; N128 8.89 0.96 19.39; C129 9.88 0.91 20.45; H130 8.07 -0.96 19.84; H131 7.27 0.39 20.65; H132 7.02 0.11 18.91; H133 9.45 1.20 21.42; H134 10.72 1.58 20.24; H135 10.30 -0.10 20.58; N137 10.26 3.58 17.26; N146 10.23 -0.30 16.97; C147 11.60 -0.08 17.44; O154 7.74 2.95 18.55; H155 8.15 2.17 19.23; H156 6.85 2.72 18.29", "the path's end": "Zr101 4.55 3.25 14.35; O107 9.89 1.66 15.14; O119 7.66 1.47 16.38; Hf126 9.42 1.57 17.27; C127 10.70 0.95 20.54; N128 11.04 1.72 19.32; C129 12.50 1.87 19.23; H130 11.08 -0.07 20.43; H131 11.17 1.38 21.43; H132 9.62 0.92 20.65; H133 12.89 2.56 19.99; H134 12.79 2.22 18.25; H135 12.97 0.90 19.39; N137 10.03 3.68 17.15; N146 10.22 -0.42 17.05; C147 11.60 -0.62 17.47; O154 8.36 1.58 18.96; H155 10.65 2.64 19.47; H156 7.41 1.59 18.87"}, "notes_on_the_results": {"doubts": ["In the path's start, from which the barrier counts, the gas is bonded to Zr101 and not to the reacting site. It binds there by 1.25 eV in r²SCAN+rVV10, so much of that value may be its release, and not the reaction's own barrier."]}, "run_times": ["search for the lowest product with the learned potential PET-MAD and D3(BJ), 2 runs (156 to 163 atoms): 685 to 831 s each on 16 vCPUs (AMD EPYC, Intel Xeon).", "first guesses at the step's saddles with the learned potential PET-MAD and D3(BJ), 2 runs (156 to 163 atoms): 628 to 799 s each on 16 vCPUs (AMD EPYC, Intel Xeon).", "relaxations with a learned potential, and not DFT, 3 runs (146 to 156 atoms): 54 to 64 s each on one shared H100.", "checks of the proposed structures with the learned potential PET-MAD and D3(BJ), 3 runs (156 to 163 atoms): 61 to 318 s each on 8 vCPUs (AMD EPYC, Intel Xeon).", "r²SCAN+rVV10 relaxation in our DFT code, with the learned potential PET-MAD choosing the steps, 13 runs (126 to 156 atoms): 38 to 245 s each on 16 vCPUs (AMD EPYC, Intel Xeon).", "r²SCAN+rVV10 single point in our DFT code, with a search for lower electronic states, 16 runs (126 to 156 atoms): 76 to 451 s each on 16 vCPUs (AMD EPYC, Intel Xeon).", "r²SCAN+rVV10 relaxation of a molecule in our DFT code, with the learned potential PET-MAD choosing the steps (37 atoms): 97 s on 16 vCPUs (AMD EPYC).", "r²SCAN+rVV10 single point of a molecule in our DFT code, with a search for lower electronic states (37 atoms): 53 s on 16 vCPUs (AMD EPYC).", "search for the step's paths with the learned potential PET-MAD and D3(BJ) (156 atoms): 11,854 s on 16 vCPUs (AMD EPYC).", "searches for saddles and their ends with a learned potential, and not DFT, 3 runs (156 atoms): 21 to 675 s each on one shared H100.", "turning groups about their bonds, with no energies: 2 s on 4 vCPUs (AMD EPYC).", "r²SCAN+rVV10 relaxation of a molecule in our DFT code, with the learned potential PET-MAD choosing the steps, 3 runs (3 to 10 atoms): 12 to 39 s each on 8 vCPUs (AMD EPYC, Intel Xeon).", "r²SCAN+rVV10 single point of a molecule in our DFT code, with a search for lower electronic states, 3 runs (3 to 10 atoms): 15 to 26 s each on 8 vCPUs (AMD EPYC).", "r²SCAN+rVV10 search for saddles and their ends in our DFT code, with the learned potential PET-MAD choosing the steps (156 atoms): 1,297 s on 16 vCPUs (AMD EPYC).", "rev-vdW-DF2 single point in our DFT code, with a search for lower electronic states, 2 runs (146 to 153 atoms): 67 to 105 s each on 16 vCPUs (AMD EPYC, Intel Xeon).", "RPBE single point in our DFT code, with a search for lower electronic states, 2 runs (146 to 153 atoms): 51 to 77 s each on 16 vCPUs (AMD EPYC).", "HSE06-D3(BJ) single point in our DFT code, with a search for lower electronic states, 2 runs (146 to 153 atoms): 648 to 903 s each on 16 vCPUs (Intel Xeon).", "ωB97M-V single point in our DFT code, with a search for lower electronic states, 2 runs (146 to 153 atoms): 1,984 to 3,361 s each on 16 vCPUs (AMD EPYC, Intel Xeon).", "rev-vdW-DF2 single point of a molecule in our DFT code, with a search for lower electronic states, 2 runs (3 to 10 atoms): 11 to 19 s each on 8 vCPUs (AMD EPYC).", "RPBE single point of a molecule in our DFT code, with a search for lower electronic states, 2 runs (3 to 10 atoms): 6 to 10 s each on 8 vCPUs (AMD EPYC).", "HSE06-D3(BJ) single point of a molecule in our DFT code, with a search for lower electronic states, 2 runs (3 to 10 atoms): 12 to 25 s each on 8 vCPUs (AMD EPYC).", "ωB97M-V single point of a molecule in our DFT code, with a search for lower electronic states, 2 runs (3 to 10 atoms): 34 to 58 s each on 8 vCPUs (AMD EPYC).", "rev-vdW-DF2 single points on 4 structures in our DFT code, with a search for lower electronic states (156 atoms): 279 s on 16 vCPUs (AMD EPYC).", "RPBE single points on 4 structures in our DFT code, with a search for lower electronic states (156 atoms): 255 s on 16 vCPUs (AMD EPYC).", "HSE06-D3(BJ) single points on 4 structures in our DFT code, with a search for lower electronic states (156 atoms): 5,546 s on 16 vCPUs (Intel Xeon).", "ωB97M-V single points on 4 structures in our DFT code, with a search for lower electronic states (156 atoms): 13,316 s on 16 vCPUs (Intel Xeon).", "r²SCAN+rVV10 force constants by finite differences in our DFT code, 5 runs (146 to 156 atoms): 737 to 1,505 s each on 16 vCPUs (AMD EPYC, Intel Xeon).", "r²SCAN+rVV10 force constants by finite differences in our DFT code, 2 runs (3 to 10 atoms): 35 to 81 s each on 8 vCPUs (AMD EPYC)."]}